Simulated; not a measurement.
{"formula": "Ca2(Se2O5)(SeO3)", "space_group": "P-1", "property": "doping limits", "method": {"name": "r²SCAN supercells of the charged native defects, at one k-point, corrected for their size, and set against HSE06's band edges", "program": "VASP 6.6.1, with our DFT code for the band edges and the permittivity, and pydefect 0.10.1 for the correction", "known_error": "Where two crystals' limits differed by 0.75 eV or more, the one with the lower value had reached the higher measured carrier density in 26 of 26 p-type pairs, mostly against three oxides, and 36 of 47 n-type ones, and in wide gaps the limits can be too hopeful by 0.7 eV or more."}, "notes": ["A limit is the Fermi level at which the first of these native defects costs nothing, and says nothing of whether a dopant dissolves or is shallow.", "The remaining notes are on the crystal's structure and ground state.", "The gap in r²SCAN is typically 20 to 30% too narrow, by our tests."], "caution": "Some of these results are doubtful; see the notes after them.", "structure": {"cell": {"a": 5.521, "b": 8.255, "c": 8.725, "alpha": 92.8, "beta": 95.91, "gamma": 97.33}, "sites": [["Ca", "2i", 0.2079, 0.3392, 0.0381], ["Ca", "2i", 0.258, 0.5442, 0.6525], ["Se", "2i", 0.225, 0.1774, 0.4207], ["Se", "2i", 0.2734, 0.9435, 0.8177], ["Se", "2i", 0.3242, 0.6899, 0.2396], ["O", "2i", 0.0054, 0.0222, 0.3112], ["O", "2i", 0.0484, 0.3147, 0.4782], ["O", "2i", 0.0484, 0.5733, 0.1788], ["O", "2i", 0.1819, 0.7547, 0.8702], ["O", "2i", 0.2486, 0.0731, 0.9628], ["O", "2i", 0.3674, 0.2668, 0.2798], ["O", "2i", 0.4114, 0.6267, 0.4159], ["O", "2i", 0.4903, 0.4178, 0.86]], "relaxed_in": "r²SCAN", "starting_structure": "a calculated one from the Materials Project"}, "values": {"host_band_gap_eV": 4.92, "p_type_limit_above_valence_band_eV": 0.99, "n_type_limit_below_conduction_band_eV": 1.59, "growth_for_these_limits": "the best for each doping"}, "ground_state": {"method": "r²SCAN", "program": "our DFT code", "energy_above_hull_meV_per_atom": 0, "magnetic_order": "none"}, "notes_on_the_results": {"notes": ["The limits are from vacancies of Ca, Se and O; the vacancies of whole Se₂O₅ and SeO₃ ions; interstitial Ca, Se and O; the antisites O on Ca, O on Se, Ca on O, Se on O, Se on Ca and Ca on Se. Of the sites of O, only three were calculated. Net charges are in brackets, with any spin. With its electrons paired, each is taken at its usual charges, or, if it has none, at growing charges of both signs, up to one that is too great for it, and beyond 4 only as far as its ions' full charges lead. Unpaired electrons are tried where one of those states has a level for them. A listed state needn't be the defect's stable one anywhere in the gap, and at a high charge may include carriers that the host traps beside it. No molecular ion was calculated as an interstitial. The supercell has 78 atoms, and its images lie 10.5 Å apart. There, at one mean-value k-point, away from Γ, VASP relaxed 147 defect structures with PBEsol, and then, with r²SCAN, each defect's best at each charge that it held. A relaxation stops, often at its first step in the second functional, once it is predicted to gain under 4 meV more in the first or 8 meV in the second, and that gain is counted. One that runs out of steps may have up to 50 meV left. The size correction (after Kumagai and Oba) uses a static permittivity of 6.0 to 11.7 by axis.", "Aligned by the mean electrostatic potential, HSE06's valence-band top lies 0.60 eV below r²SCAN's, and its conduction-band bottom 0.40 eV above r²SCAN's, whose gap is 3.93 eV with the supercell's settings. The chemical potentials are bounded by the crystal's competing phases, calculated in our DFT code with r²SCAN at 0 K, and by O₂ at 1000 K and 1 bar, with free energies from CODATA and the NIST-JANAF tables. Any lower form of its own formula is ignored.", "p-type limit: 0.99 eV, counted from the valence-band top into the gap. With the Fermi level there, the O vacancy (2+) costs nothing. This is in the growth that favours p-type doping most, with chemical potentials, counted from the elements at 0 K, of −6.60 eV for Ca, −0.29 eV for Se and −1.10 eV for O, in equilibrium with O₂ gas at 1000 K and 1 bar and solid CaSeO₃ from the Materials Project.", "In that growth, with the Fermi level at the valence-band top, the formation energies, in the order in which the donors would pin it, are −1.97 eV for the O vacancy (2+), −0.65 eV for the O vacancy (+, spin 1/2), −1.22 eV for the Se₂O₅ vacancy (2+), −2.37 eV for interstitial Se (4+), −1.12 eV for interstitial Ca (2+), −0.89 eV for the SeO₃ vacancy (2+), −0.81 eV for Se on Ca (2+), −1.16 eV for interstitial Se (3+, spin 1/2), −0.69 eV for Se on O (2+), −0.89 eV for Ca on O (3+, spin 1/2), −1.52 eV for interstitial Se (6+), −0.72 eV for Se on O (3+, spin 1/2), −0.86 eV for Ca on O (4+), −0.81 eV for Se on O (4+), −0.61 eV for Se on O (6+), −0.32 eV for Se on O (5+, spin 1/2), 0.20 eV for Ca on O (2+), 0.84 eV for Se on Ca (+, spin 1/2), 0.86 eV for Se on O (+, spin 1/2), 3.58 eV for O on Se (4+), 1.02 eV for interstitial Ca (+, spin 1/2), 3.25 eV for O on Se (3+, spin 1/2), 3.37 eV for O on Se (2+), 3.68 eV for O on Ca (2+), 3.77 eV for O on Se (+, spin 1/2) and 4.44 eV for O on Ca (+, spin 1/2). Where a defect costs more at a greater charge, by these energies it never takes that charge with the Fermi level in the gap. For O on Ca (4+) and Se on Ca (4+) there is only a rough estimate from PBEsol, by which each would pin the Fermi level later. Around the O vacancy (2+), its nearest Se (at first 1.65 Å away) moves about 0.3 Å outwards.", "n-type limit: 1.59 eV, counted from the conduction-band bottom into the gap. With the Fermi level there, interstitial O (2−) costs nothing. This is in the growth that favours n-type doping most, with chemical potentials, counted from the elements at 0 K, of −6.46 eV for Ca, 0.00 eV for Se and −1.24 eV for O, in equilibrium with elemental Se and solid CaSeO₃ from the Materials Project.", "In that growth, with the Fermi level at the conduction-band bottom, the formation energies, in the order in which the acceptors would pin it, are −3.17 eV for interstitial O (2−), −3.03 eV for the Ca vacancy (2−), −5.72 eV for the Se vacancy (4−), −3.35 eV for the Se vacancy (3−, spin 1/2), −1.79 eV for Ca on Se (2−), −2.97 eV for Se on O (4−), −1.96 eV for Se on O (3−, spin 1/2), −2.38 eV for O on Se (4−), −1.64 eV for O on Se (3−, spin 1/2), −1.09 eV for Se on O (2−), −0.51 eV for interstitial O (−, spin 1/2), −1.94 eV for O on Ca (4−), −0.51 eV for O on Ca (3−, spin 1/2), −0.84 eV for O on Se (5−, spin 1/2), −0.27 eV for O on Ca (2−), −0.35 eV for O on Se (6−), 0.36 eV for Se on O (−, spin 1/2), 0.82 eV for O on Se (2−), 0.55 eV for the Ca vacancy (−, spin 1/2), 1.91 eV for Ca on O (2−), 1.02 eV for Ca on Se (−, spin 1/2), 2.44 eV for O on Ca (−, spin 1/2), 2.71 eV for O on Se (−, spin 1/2) and 3.47 eV for Ca on O (−, spin 1/2). Where a defect costs more at a greater charge, by these energies it never takes that charge with the Fermi level in the gap. For a lower form of O on Se (6−), Ca on O (4−) and a lower form of Se on O (4−) there is only a rough estimate from PBEsol, by which each would pin the Fermi level later. Interstitial O (2−) has 1 Se at 1.67 Å, and one O atom has moved 1.5 Å away from it.", "HSE06 often falls short in a gap this wide. DD-RSH-CAM, a hybrid whose exact exchange follows the crystal's screening in r²SCAN, puts the band edges 6.7 eV apart, by our DFT code and without spin–orbit coupling. In oxides that is often 0.5 eV or more too wide. With its edges in place of HSE06's, the same defects would give a p-type limit of 2.13 eV and an n-type limit of 2.22 eV. In our tests on four oxides and nitrides, published n-type limits lay within about 0.2 eV of DD-RSH-CAM's, and three p-type ones between the two hybrids'.", "Interstitial Se (5+) is left out, since it doesn't hold that charge here, and takes electrons from the valence band or from distant atoms. O on Ca (5−) is left out, since it doesn't hold that charge here, and gives electrons to the conduction band or to distant atoms. Whether a defect holds a charge was tested only in PBEsol or r²SCAN, so a state that is left out might be held with the Fermi level between r²SCAN's band edge and HSE06's. One of the runs for O on Ca (4−) gave no usable energy, so a cheaper form may have been missed."]}, "run_times": {"this_property": ["Our DFT code, r²SCAN single point (26 atoms, 24 k-points): 18 s on 4 vCPUs (AMD EPYC).", "Our DFT code, HSE06 single point with band energies (26 atoms, 18 k-points, bands at 2 k-points): 3.3 min on 16 vCPUs (AMD EPYC).", "Our DFT code, r²SCAN single point with band energies (26 atoms, 64 k-points, bands at 4 k-points): 13 s on 16 vCPUs (AMD EPYC).", "Our DFT code, r²SCAN DFPT Γ-point phonons, permittivity and Born charges with their ground state (26 atoms, 24 k-points, further k-points of its own for the field's response): 90 s on 16 vCPUs (AMD EPYC).", "pydefect, finite-size charge corrections, 195 runs: 2 to 4 s each on 4 vCPUs, summing to 7.8 min.", "Our DFT code, r²SCAN DFPT permittivity and Born charges with their ground state (26 atoms, 24 k-points, further k-points of its own for the field's response): 26 s on 16 vCPUs (AMD EPYC).", "Our DFT code, RPA@r²SCAN dielectric matrix at one q-point with its ground state (26 atoms, 2 k-points, 1,633 empty bands, 150 eV screening cutoff): 67 s on 16 vCPUs (AMD EPYC).", "Our DFT code, DD-RSH-CAM single point (26 atoms, 18 k-points): 3.1 min on 16 vCPUs (AMD EPYC).", "Our DFT code, DD-RSH-CAM's screened stand-in single point with band energies (26 atoms, 18 k-points, bands at 2 k-points): 3.6 min on 16 vCPUs (AMD EPYC).", "Its runs, timed or not, include those on the perfect crystal, and any on an element, but not those behind its hull of competing phases."]}}